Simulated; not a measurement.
{"formula": "AlSnS2", "space_group": "R-3m", "property": "Mössbauer parameters", "of": {"nucleus": "119Sn"}, "method": {"name": "r²SCAN", "program": "dft", "known_error": "In our tests its isomer shifts missed 27 measured ones by 0.12 mm/s on average, and its splittings were typically a quarter off, and too large for tin(II)."}, "notes": ["The parameters are for atoms at rest. Velocities are for the γ ray of 23.87 keV. The splitting has the sign of eQVzz, for the excited level's tabulated quadrupole moment Q of −132 mb (Stone, IAEA, INDC(NDS)-0833, 2021).", "The isomer shift is against CaSnO₃ or SnO₂, from the density at the nucleus by a straight line that is fitted to the measured shifts of 27 sites. How well it ranks similar crystals hasn't been tested.", "Spin–orbit coupling is left out, which can move the gradients at and beside Sn. In our tests it moved some heavy elements' by next to nothing, and Bi's in Bi₂Se₃ by over half."], "structure": {"cell": {"a": 3.472, "c": 24.304}, "sites": [["Al", "3a", 0, 0, 0], ["Sn", "3b", 0, 0, 0.5], ["S", "6c", 0, 0, 0.3871]], "relaxed_in": "r²SCAN", "starting_structure": "a calculated one from the Alexandria database"}, "values": {"sites": {"Sn": {"isomer_shift_mm_per_s": 3.0, "quadrupole_splitting_mm_per_s": -0.34, "Vzz_1e21_V_per_m2": 4.16, "asymmetry": 0, "Vzz_axis": "along c (towards a neighbouring S)"}}}, "ground_state": {"method": "r²SCAN", "program": "dft", "energy_above_hull_meV_per_atom": 81, "magnetic_order": "none"}, "notes_on_the_results": {"notes": ["By Löwdin's projections, Sn's valence shell holds 1.70 s and 2.01 p electrons, of which the p orbital along the axis of Vzz holds 0.58 electrons, and the two across it 0.71 each on average. These counts move charge from anions to cations, so they compare only between sites with like neighbours, and to about 0.03 electron. In our tests an imbalance of under 0.2 electron followed the gradient poorly. In a few test crystals an s electron was worth about +3.6 mm/s of shift, and a p electron −0.4."]}, "run_times": {"this_property": ["r²SCAN single point with electric field gradients, 2 runs (4 atoms): 6 s (6,125 k-points) and 14 s (16,000 k-points) on 16 vCPUs (AMD EPYC).", "r²SCAN single point (4 atoms, 2,700 k-points): 18 s on 4 vCPUs (AMD EPYC).", "Together these used 6.5 vCPU-minutes."]}}